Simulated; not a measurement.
{"material": "amorphous Si₈₂B₁₈ oxynitride with 31% N", "family": "silicate glasses and oxynitrides", "design": {"base": "Si", "second": "B", "second_percent": 18, "third": null, "third_percent": 0, "fourth": null, "fourth_percent": 0, "nitrogen": 31}, "nominal_atomic_percent": {"B": 6.78, "N": 19.32, "O": 43.0, "Si": 30.9}, "method": "One cell of this glass, which learned potentials quenched from the melt and DFT then relaxed. One cell's values scatter about the glass's. Springs kept the hot anions from pairing. So fast a quench leaves more disorder than a real glass has, and the composition may really crystallise or unmix. VASP then calculated the cells in r²SCAN+rVV10 at one k-point, without spin. A cell counts as relaxed if no force is over 0.15 eV/Å. A learned potential proposes how the ions follow a strain or a field, and directions in which it slides are pinned. That can leave one cell's modulus a fifth too high. The moduli are Voigt's averages, an upper bound. Neighbours are counted within 1.32 times the cation's usual distance to its three nearest anions, and their means are over the cations. The mean bond length averages each kind of bond's median. The formation energy is from the elements' crystals and molecules, whose runs had their own cutoff and k-meshes, with no correction. The electrons' responses are plain r²SCAN's. The spectrum is of independent electrons on a finer mesh, with the empty bands raised by HSE06's shift. Tauc's line is fitted where α is 30,000 to 200,000 per cm, and no gap is given where it ends well below the cells' lowest transitions. The index is at 633 nm, from ε∞ in a finite field, with that spectrum's dispersion.", "check_against_measurements": {"summary": "Against measurements on dense films and bulk glasses of oxides and oxynitrides, this method's mean error, and its root-mean-square error in a change, were: density 1% low and 5% (45 cases); Young's modulus 18% low and 21% (29 cases); index 1% high and 3% (34 cases); dielectric constant κ 3% low and 37% (76 cases); Tauc gap 13% low and 23% (31 cases, and 1 with no value). Over amorphous materials of all sorts, they were 1% high and 2% for 50 bond lengths, and 1% high and 13% for 53 coordination numbers. No formation energy or thermal conductivity was compared.", "properties": {"density": {"bar": "met", "least_change_taken_as_resolved": "12%"}, "Young's modulus": {"bar": "missed, with an error in a change of 21% (23% among films), against a bar of 11% and 64% for predicting no change", "least_change_taken_as_resolved": "26%"}, "refractive index": {"bar": "missed, with an error in a change of 4.1% among films, against a bar of 3.5% and 19% for predicting no change", "least_change_taken_as_resolved": "7%"}, "dielectric constant κ": {"bar": "missed, with an error in a change of 37% (45% among films), against a bar of 15% and 90% for predicting no change", "least_change_taken_as_resolved": "57%"}, "Tauc gap": {"bar": "missed, with an error in a change of 23%, against a bar of 9% and 39% for predicting no change", "least_change_taken_as_resolved": "26%"}, "mean bond length": {"bar": "missed, with an error in a change of 2.7% among films, against a bar of 2% and 22% for predicting no change", "least_change_taken_as_resolved": "4%"}, "mean coordination number": {"bar": "missed, with an error in a change of 13% (15% among films), against a bar of 10% and 69% for predicting no change", "least_change_taken_as_resolved": "17%"}}}, "caution": "Some of these results are doubtful; see the notes after them.", "atoms_in_the_cell": {"B": 7, "N": 19, "O": 42, "Si": 30}, "density_g_per_cm3": 2.29, "youngs_modulus_gpa": 92.758, "mean_coordination": 3.784, "mean_bond_length_angstrom": 1.628, "formation_energy_ev_per_atom": -2.189, "bulk_modulus_gpa": 56.316, "shear_modulus_gpa": 37.846, "failures": [], "structure_from_the_learned_potential": {"cubic_cell_side_angstrom": 11.056, "positions_angstrom": {"B": [[10.332, 2.996, 1.818], [8.798, 10.694, 9.725], [10.57, 7.605, 6.8], [6.987, 0.101, 0.378], [2.001, 9.785, 1.197], [8.334, 0.084, 5.867], [5.044, 6.948, 2.467]], "N": [[5.247, 8.406, 6.506], [7.367, 4.299, 8.343], [3.755, 7.542, 2.713], [10.16, 0.119, 9.799], [8.056, 0.505, 10.623], [10.344, 4.181, 2.563], [10.37, 6.76, 5.678], [6.262, 7.216, 3.274], [6.611, 0.804, 1.55], [9.564, 0.426, 5.695], [0.89, 7.496, 7.199], [2.922, 9.231, 6.689], [1.894, 9.237, 2.587], [7.342, 7.194, 8.096], [6.251, 1.26, 3.852], [8.174, 5.429, 4.27], [3.454, 9.848, 0.933], [1.549, 1.258, 9.801], [10.163, 1.928, 1.138]], "O": [[5.453, 3.154, 1.746], [9.302, 2.877, 9.873], [4.529, 0.347, 10.277], [4.581, 0.178, 5.651], [7.059, 11.005, 6.058], [1.065, 4.842, 6.071], [7.542, 5.865, 10.469], [7.832, 3.234, 2.734], [5.226, 5.947, 1.509], [3.041, 6.402, 6.031], [1.696, 3.656, 8.351], [4.647, 8.383, 10.199], [3.085, 3.476, 10.455], [5.344, 4.719, 3.745], [9.053, 7.734, 3.352], [4.837, 10.091, 3.192], [1.49, 7.13, 4.357], [9.71, 8.449, 7.444], [8.145, 9.769, 8.954], [7.372, 9.716, 3.032], [6.284, 9.945, 0.229], [6.101, 6.03, 5.865], [9.294, 7.687, 9.946], [10.238, 4.52, 7.974], [5.015, 10.66, 8.027], [3.053, 6.137, 10.708], [0.988, 10.149, 0.406], [0.969, 6.624, 1.99], [7.871, 7.859, 5.558], [0.958, 4.63, 0.467], [9.749, 6.035, 0.818], [6.116, 2.475, 6.254], [1.296, 9.629, 8.993], [0.072, 2.461, 6.678], [6.271, 1.806, 8.743], [3.191, 7.476, 8.389], [3.201, 4.486, 1.826], [7.836, 7.871, 1.114], [8.57, 2.472, 7.343], [5.206, 5.949, 9.172], [3.741, 2.034, 8.379], [9.36, 3.056, 4.847]], "Si": [[4.05, 6.956, 9.737], [0.571, 3.905, 7.265], [4.779, 4.536, 2.198], [4.46, 9.978, 6.692], [3.72, 7.653, 6.691], [1.251, 6.456, 5.81], [9.518, 1.463, 10.735], [4.704, 9.892, 10.871], [6.655, 7.427, 6.529], [0.801, 10.899, 9.982], [5.919, 1.06, 5.452], [8.922, 4.038, 3.635], [8.621, 8.266, 8.595], [2.582, 4.686, 0.306], [4.851, 0.989, 8.851], [9.003, 3.681, 8.54], [6.592, 2.236, 2.455], [6.236, 10.861, 2.886], [9.73, 2.044, 6.033], [6.826, 5.821, 9.02], [6.463, 5.799, 4.274], [0.001, 5.432, 1.507], [1.95, 7.544, 2.902], [9.005, 6.923, 4.768], [8.605, 6.885, 0.107], [3.645, 9.253, 2.507], [2.418, 2.502, 9.288], [6.868, 2.805, 7.646], [1.857, 8.665, 7.897], [7.617, 8.143, 2.699]]}}, "structure_relaxed_by_dft": {"cubic_cell_side_angstrom": 11.041, "positions_angstrom": {"B": [[10.331, 2.97, 1.822], [8.78, 10.693, 9.697], [10.553, 7.602, 6.796], [6.977, 0.103, 0.376], [1.994, 9.792, 1.197], [8.307, 0.05, 5.873], [5.04, 6.935, 2.463]], "N": [[5.242, 8.403, 6.464], [7.362, 4.302, 8.329], [3.751, 7.518, 2.727], [10.144, 0.13, 9.769], [8.043, 0.513, 10.61], [10.338, 4.162, 2.564], [10.362, 6.753, 5.675], [6.263, 7.2, 3.265], [6.604, 0.797, 1.55], [9.534, 0.411, 5.726], [0.886, 7.491, 7.193], [2.915, 9.216, 6.673], [1.896, 9.22, 2.584], [7.325, 7.191, 8.087], [6.239, 1.261, 3.844], [8.164, 5.413, 4.274], [3.451, 9.84, 0.935], [1.542, 1.275, 9.777], [10.166, 1.89, 1.155]], "O": [[5.446, 3.152, 1.726], [9.292, 2.881, 9.874], [4.533, 0.351, 10.262], [4.552, 0.206, 5.646], [7.023, 10.987, 6.047], [1.06, 4.826, 6.055], [7.524, 5.858, 10.461], [7.819, 3.231, 2.721], [5.229, 5.935, 1.493], [3.043, 6.38, 6.022], [1.709, 3.676, 8.348], [4.637, 8.367, 10.186], [3.106, 3.477, 10.441], [5.324, 4.717, 3.739], [9.055, 7.718, 3.35], [4.837, 10.06, 3.199], [1.49, 7.116, 4.356], [9.693, 8.448, 7.433], [8.121, 9.772, 8.921], [7.377, 9.708, 3.038], [6.274, 9.925, 0.236], [6.095, 6.014, 5.869], [9.28, 7.676, 9.928], [10.234, 4.521, 7.978], [5.004, 10.638, 8.01], [3.035, 6.137, 10.695], [0.982, 10.155, 0.404], [0.969, 6.605, 1.988], [7.864, 7.853, 5.545], [0.949, 4.619, 0.45], [9.73, 6.026, 0.826], [6.113, 2.491, 6.238], [1.313, 9.62, 8.995], [0.074, 2.455, 6.687], [6.279, 1.789, 8.719], [3.184, 7.468, 8.37], [3.187, 4.485, 1.828], [7.825, 7.87, 1.112], [8.566, 2.473, 7.341], [5.185, 5.936, 9.144], [3.744, 2.035, 8.358], [9.341, 3.029, 4.843]], "Si": [[4.034, 6.944, 9.718], [0.576, 3.901, 7.263], [4.771, 4.531, 2.188], [4.444, 9.971, 6.666], [3.721, 7.64, 6.664], [1.246, 6.442, 5.81], [9.508, 1.462, 10.73], [4.7, 9.878, 10.857], [6.647, 7.423, 6.516], [0.796, 10.9, 9.961], [5.9, 1.075, 5.442], [8.912, 4.021, 3.634], [8.601, 8.266, 8.582], [2.575, 4.679, 0.305], [4.852, 0.985, 8.835], [8.995, 3.685, 8.541], [6.58, 2.233, 2.443], [6.23, 10.841, 2.885], [9.722, 2.022, 6.034], [6.809, 5.818, 9.009], [6.453, 5.788, 4.273], [11.039, 5.412, 1.506], [1.945, 7.53, 2.902], [8.997, 6.908, 4.766], [8.59, 6.879, 0.11], [3.645, 9.228, 2.503], [2.429, 2.513, 9.273], [6.864, 2.809, 7.635], [1.853, 8.66, 7.885], [7.616, 8.132, 2.701]]}}, "notes_on_the_results": {"known_limit": "Over the 6 cells of amorphous Si₈₂B₁₈ oxynitride with 31% N, 7 of the 40 B atoms have only two neighbours. The learned potential's fast quench often leaves such atoms, so boron's coordination here, and the properties that depend on it, needn't be a real glass's."}, "run_times": ["melt and quench on the learned potential PET-MAD-S 1.6 (with VASP's single points, to correct its pressure), 6 runs (96 to 101 atoms): 2,788 to 2,991 s each on 4 vCPUs (Intel Xeon).", "r²SCAN+rVV10 relaxation in VASP, 6 runs (96 to 101 atoms): 228 to 441 s each on 16 vCPUs (AMD EPYC, Intel Xeon).", "r²SCAN response to a field in VASP, 4 runs (96 to 98 atoms): 1,190 to 1,359 s each on 16 vCPUs (AMD EPYC).", "r²SCAN+rVV10 force constants in VASP, 4 runs (96 to 98 atoms): 337 to 572 s each on 16 vCPUs (AMD EPYC, Intel Xeon).", "r²SCAN+rVV10 elastic constants in VASP, 6 runs (96 to 101 atoms): 803 to 1,192 s each on 16 vCPUs (AMD EPYC, Intel Xeon).", "HSE06 levels in VASP, 4 runs (96 to 98 atoms): 84 to 134 s each on 16 vCPUs (AMD EPYC, Intel Xeon).", "r²SCAN optical spectrum in VASP, 4 runs (96 to 98 atoms): 352 to 579 s each on 16 vCPUs (AMD EPYC, Intel Xeon).", "r²SCAN response to a field in VASP (again, by damped steps, as the Born charges had missed their sum rule) (98 atoms): 1,971 s on 16 vCPUs (Intel Xeon)."]}